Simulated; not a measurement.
{"formula": "Cu2Ge2As3P", "space_group": "C2", "property": "band gap", "method": {"name": "HSE06, without phonons or spin–orbit coupling", "program": "dft", "known_error": "In our tests HSE06 closed several narrow gaps, of up to 0.3 eV, and an optical one of 0.75 eV. A zero can also be false where the real crystal has a lower symmetry."}, "structure": {"cell": {"a": 12.045, "b": 5.579, "c": 5.443, "beta": 116.07}, "sites": [["Cu", "4c", 0.1179, 0, 0.8554], ["Ge", "4c", 0.1239, 0.517, 0.379], ["As", "2a", 0, 0.2488, 0], ["As", "4c", 0.2497, 0.2646, 0.772], ["P", "2b", 0, 0.7692, 0.5]], "relaxed_in": "r²SCAN", "starting_structure": "a calculated one from the Open Quantum Materials Database"}, "values": {"band_gap_eV": 0.0}, "ground_state": {"method": "r²SCAN", "program": "dft", "energy_above_hull_meV_per_atom": 50, "band_gap_eV": 0.0, "magnetic_order": "none"}, "run_times": {"this_property": ["HSE06 single point with band energies (8 atoms, 5×5×5 k-mesh, bands at 8 k-points): 4.1 min on 16 vCPUs (AMD EPYC)."]}}